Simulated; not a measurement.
{"formula": "KCaCrF6", "space_group": "P-31c", "property": "effective masses", "method": {"name": "r²SCAN+U without spin–orbit coupling or phonons, as the bare bands' conductivity masses, averaged over each edge's carriers at 300 K", "program": "The DFT code and BoltzTraP2 26.3.1"}, "notes": ["A carrier's mass is the harmonic mean over directions.", "The distance to the next band is the least at one k-point, among the states within 0.1 eV of the edge.", "A density-of-states mass is that of one band with both spins which would hold as many carriers.", "The moments are held in their order, which a real crystal may have lost at 300 K. Another order, even of nearly the same energy, can halve or double a heavy mass.", "Values are capped at 50 mₑ. A heavier mass is only rough, and the interpolation's noise can make it far too light.", "These masses can depend strongly on the U, and with the same U two codes differed by a quarter in one of our tests. Real carriers in such a crystal may hop as small polarons, which are left out.", "Coordinates of k are in the reciprocal axes of the conventional cell.", "The remaining notes are on the crystal's structure and ground state.", "In our tests on five chlorides and bromides, the gap in r²SCAN with a U was up to 1.5 eV too narrow. We have tested no fluoride, whose gap may be several eV too narrow.", "r²SCAN+U can choose the wrong magnetic order, or give one to a crystal that really has none."], "caution": "Some of these results are doubtful; see the notes after them.", "structure": {"cell": {"a": 5.657, "c": 10.753}, "sites": [["K", "2b", 0, 0, 0], ["Ca", "2c", "1/3", "2/3", 0.25], ["Cr", "2d", "2/3", "1/3", 0.25], ["F", "12i", 0.0443, 0.3929, 0.6503]], "relaxed_in": "r²SCAN+U (U = 1 eV on Cr)", "starting_structure": "a calculated one from the Alexandria database"}, "values": {"electron_mass_mₑ": 43, "electron_masses_by_direction_mₑ": {"in the ab plane": 39, "along c": "over 50"}, "electron_density_of_states_mass_mₑ": 22, "effective_density_of_conduction_states_at_300_K_per_cm3": 2.6e+21, "conduction_bottom_at": "M", "distance_to_the_next_conduction_band_of_its_spin_eV": 0.0, "distance_to_the_conduction_bottom_of_the_other_spin_eV": 0.83, "hole_mass_mₑ": "over 50", "hole_masses_by_direction_mₑ": {"in the ab plane": "over 50", "along c": "over 50"}, "hole_density_of_states_mass_mₑ": 38, "effective_density_of_valence_states_at_300_K_per_cm3": 5.9e+21, "valence_top_at": "near k = (0.51, −0.26, 0.33)", "distance_to_the_next_valence_band_of_its_spin_eV": 0.0, "distance_to_the_valence_top_of_the_other_spin_eV": 2.32}, "ground_state": {"method": "r²SCAN+U", "program": "dft", "energy_above_hull_meV_per_atom": 37, "magnetic_order": "ferromagnetic", "kind_of_order_is_decided_in_this_method": false}, "notes_on_the_results": {"notes": ["The conduction band comes within 0.02 eV of its bottom at a point near k = (0.55, −0.11, 0.18) too.", "Electrons, whose edge lies at M: 39.1 mₑ in the ab plane and 53 along c, with a harmonic mean of 42.9. Their band comes within 0.02 eV of that edge at a point near k = (0.55, −0.11, 0.18), where the gap counts as direct. Their density-of-states mass, that of one band with both spins which would hold as many carriers as all their valleys do, is 22.1 mₑ. At the edge's own wavevector, the next band of its spin lies 0.04 eV higher. Among the states within 0.1 eV of the edge, that vertical distance falls to zero. The other spin's edge lies about 0.83 eV higher.", "The valence band comes within 0.02 eV of its top at a point near k = (0.55, −0.11, 0.18) too.", "Holes, whose edge lies at a point near k = (0.51, −0.26, 0.33): 110 mₑ in the ab plane and 100 along c, with a harmonic mean of 110. Their band comes within 0.02 eV of that edge at a point near k = (0.55, −0.11, 0.18), where the gap counts as direct. Their density-of-states mass, that of one band with both spins which would hold as many carriers as all their valleys do, is 38.0 mₑ. At the edge's own wavevector, the next band of its spin lies 0.02 eV lower. Among the states within 0.1 eV of the edge, that vertical distance falls to zero. The other spin's edge lies about 2.32 eV lower.", "The interpolation failed our checks on a uniform k-mesh of 256 points, so these masses are from one of 600, with any finer points near the band edges.", "The remaining notes are on the crystal's structure and ground state.", "The magnetic order is undecided, since the lowest states are too close to rank with confidence."], "on_the_method": {"known_error": "We have no test on magnets or on bands as narrow as its electrons' and holes', whose masses depend strongly on the functional and the U, and whose real carriers often hop as small polarons."}}, "run_times": {"this_property": ["r²SCAN+U single point with band energies, 10 runs (18 atoms, 196 k-points, spin-polarised): from 6 s (bands at 1 k-point) to 62 s (bands at 35 k-points) on 16 vCPUs, summing to 3.9 min.", "BoltzTraP2, band interpolation and Boltzmann transport, 2 runs (18 atoms, 10 bands): 4 s (52 irreducible k-points) and 5 s (224 irreducible k-points) on 4 vCPUs (AMD EPYC).", "Together these used 62 vCPU-minutes."]}}